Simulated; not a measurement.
{"material": "amorphous SiO₂/largely crystalline HfO₂ with an oxide layer of 75% Sr and 25% Pr", "family": "dipole layers between amorphous silica and largely crystalline hafnia", "design": {"dopant": "Sr", "codopant": "Pr", "share": 25}, "added_cations_1e14_per_cm2": {"Pr": 1.81, "Sr": 5.44}, "method": "Learned potentials made this structure. NEP89 quenched the two films, and PET-MAD relaxed them, and then, with every mass set to 25 u, melted the middle of the stack at 5000 K, held it at 3200 K for 4.5 ps, cooled it to 1400 K in 9 ps and then to 100 K, and relaxed it. r²SCAN in our DFT code at 500 eV (PAW, Γ point, dipole correction) then relaxed it for up to 12 steps, towards 0.12 eV/Å. Atoms tagged 0 stayed where the potentials put them, and those tagged 2 moved as one body. The undoped stacks' and crystalline oxides' values were calculated beforehand in our DFT code, with the same PAW files. A threshold shift is the vacuum step of a blank, which is the same stack with a layer of HfO₂, less this stack's. The learned potential is poor for open 4f shells, so it melted La in place of Pr, and only the DFT relaxation tells the two apart. There Pr is trivalent, with its 4f electrons held in the core, so their levels are left out of the gap.", "check_against_measurements": "This method missed its check: for six elements, differences between mean shifts were 0.32 V off, where 0.25 was allowed and predicting no change gives 0.44. That supports a large change's direction, and not its size. The other quantities are unchecked. No measured shift was compared for Pr. Measured with Sr alone, in other stacks: the most negative of five caps of unknown dose (Kirsch et al., Applied Physics Letters, 2008), whose shifts were 0.25 to 0.6 V in size (Sivasubramani et al., VLSI Symposium 2007).", "limits": "There is no silicon channel, gate metal or fixed charge, and the layer was put at the interface by hand. The potentials have no explicit long-range electrostatics. PET-MAD's energies favour large dipoles more than r²SCAN's do, so it probably exaggerates differences between layers. The slab's free faces can set its gap. The melt's height is fixed by an assumed volume for each oxide, which the added thickness mostly repeats.", "note": "This is one small glass. Its step scatters from glass to glass by 0.6 to 1.2 V, depending on the layer, so only the mean of many is a prediction. A state's shares are as our DFT code divides it among the atoms, and another division would give other shares.", "caution": "Some of these results are doubtful; see the notes after them.", "zero_of_the_shifts": "The blank only adds HfO₂ to HfO₂, which should shift nothing, yet its vacuum step lies 0.26 ± 0.05 V from that of the stack with no layer, for an unknown cause. So the zero of these shifts is unsure by about that much, and those from the blank were mostly more negative than the measured ones.", "threshold_shift_of_all_cells_V": {"mean": -0.888, "standard_error": 0.077, "cells": 127, "mean_from_the_stack_with_no_layer": -0.621}, "r2SCAN": {"vacuum_step_hafnia_less_silica_eV": -1.377, "slab_gap_eV": 3.858, "highest_filled_state_shares": {"Si": 0.03, "O": 0.93, "Hf": 0.0, "Sr": 0.03, "Pr": 0.01}, "lowest_empty_state_shares": {"Si": 0.0, "O": 0.39, "Hf": 0.61, "Sr": 0.0, "Pr": 0.0}, "threshold_shift_V": 0.525, "largest_force_left_eV_per_angstrom": 0.057, "dopants": {"Pr": {"effective_coordination_number": 4.33, "oxygen_bond_angstrom": 2.37, "share_of_its_oxygens_on_Si": 0.67, "share_of_its_oxygens_on_Hf": 0.44}, "Sr": {"effective_coordination_number": 4.97, "oxygen_bond_angstrom": 2.523, "share_of_its_oxygens_on_Si": 0.71, "share_of_its_oxygens_on_Hf": 0.38}}, "Si_O_Si_bridges": 40, "oxygens_on_one_Si": 16, "O_O_bonds": 0}, "structure_from_the_learned_potentials": {"cell_angstrom": [10.5, 10.5, 29.0], "elements": "Si O Si O O O O O O Si O O O O Si Si O Si O Si O O O O Si O Si Si O O Si O O Si Si Si O O O Si O Si O O O Si Si Si Si O O O O O O O O O O O Si Si O O Si O O Si O O O O O O O Hf Hf O O Hf O O O Hf O O Hf O Hf O O Hf O Hf O O Hf Hf O O Hf O O Hf O O O O Hf Hf Hf O O O O O Hf O Hf O O O O O O O O Hf Hf O O O Hf Hf Hf O O O O O O Hf Hf O O O Sr Pr Sr O O Sr Sr O O Sr O Sr Pr O O", "tags": "00010100001101010001111001111001111101100101001000011001000111011110001111212111112121212121211111221211212122221112212222211211122122121222122211111111111111111", "positions_angstrom": [[9.522, 5.212, 6.367], [1.116, 10.161, 7.577], [8.882, 2.516, 6.36], [3.748, 8.795, 14.115], [2.77, 6.05, 5.534], [9.163, 5.548, 12.605], [8.828, 3.955, 5.583], [6.67, 3.954, 8.933], [2.35, 8.626, 5.652], [1.227, 9.735, 5.988], [3.65, 6.594, 12.55], [7.177, 6.269, 11.064], [7.623, 1.512, 6.093], [4.132, 8.317, 9.944], [9.323, 7.994, 6.307], [3.364, 4.451, 9.119], [2.025, 3.406, 5.272], [4.542, 7.228, 8.818], [2.175, 1.933, 7.323], [2.664, 9.036, 10.17], [9.373, 1.145, 10.308], [1.121, 1.942, 9.563], [2.699, 2.344, 11.874], [5.944, 7.46, 7.999], [6.15, 8.318, 6.619], [2.565, 9.088, 11.815], [6.349, 5.195, 15.507], [10.282, 7.928, 9.395], [2.674, 10.498, 9.459], [8.635, 5.38, 7.734], [1.447, 2.0, 5.865], [7.208, 10.448, 10.776], [6.125, 2.286, 10.913], [6.839, 1.146, 11.867], [8.73, 5.767, 11.09], [1.632, 2.841, 10.826], [1.71, 0.561, 5.145], [4.24, 3.124, 9.375], [4.977, 5.189, 16.449], [3.375, 7.465, 6.103], [9.518, 6.581, 5.524], [9.765, 1.604, 11.839], [7.717, 8.217, 6.199], [4.319, 5.746, 9.476], [3.365, 7.484, 7.728], [2.111, 4.739, 6.248], [2.89, 7.947, 13.023], [8.258, 4.146, 8.71], [6.875, 0.624, 7.259], [3.033, 4.495, 7.544], [9.944, 7.774, 7.813], [0.196, 2.97, 11.684], [10.485, 0.568, 12.846], [5.924, 9.937, 6.711], [8.842, 2.826, 7.958], [9.39, 9.142, 9.964], [4.935, 7.755, 5.648], [0.576, 4.932, 6.747], [10.242, 9.147, 5.618], [1.374, 8.181, 9.655], [8.474, 10.426, 9.733], [5.777, 2.676, 9.368], [5.98, 1.523, 8.251], [9.843, 6.682, 10.295], [0.973, 3.566, 16.068], [8.833, 4.375, 10.186], [6.077, 0.663, 13.166], [1.67, 0.915, 8.475], [10.326, 1.927, 5.988], [8.086, 10.448, 8.104], [2.09, 4.299, 10.139], [7.664, 4.826, 16.432], [10.11, 0.862, 18.115], [6.081, 3.876, 14.548], [1.416, 4.71, 23.851], [1.343, 10.172, 17.912], [8.421, 6.155, 22.321], [3.302, 9.102, 17.965], [1.403, 6.411, 20.161], [10.114, 7.702, 19.585], [10.091, 8.782, 17.784], [1.338, 3.637, 19.966], [6.664, 2.32, 21.845], [10.247, 2.264, 19.595], [1.409, 2.267, 23.788], [6.598, 6.56, 18.224], [3.164, 3.563, 23.427], [10.098, 6.004, 18.289], [6.666, 3.57, 23.431], [1.342, 8.9, 19.628], [4.919, 9.961, 23.847], [2.968, 2.333, 19.749], [10.162, 7.562, 21.83], [3.123, 7.912, 19.722], [1.407, 1.076, 20.168], [8.409, 8.924, 19.678], [8.412, 10.118, 17.817], [4.913, 10.422, 18.256], [6.669, 10.29, 22.034], [8.421, 9.967, 23.845], [6.912, 2.31, 19.716], [3.169, 5.034, 22.035], [1.66, 5.066, 16.331], [6.646, 7.947, 19.712], [10.165, 10.289, 22.024], [3.469, 3.871, 18.478], [3.163, 2.312, 21.84], [6.345, 6.517, 14.573], [4.919, 0.904, 22.325], [10.168, 8.816, 23.413], [1.416, 0.901, 22.313], [10.157, 2.316, 21.834], [6.887, 1.173, 18.12], [8.668, 3.536, 19.33], [8.334, 6.397, 20.148], [8.417, 2.274, 23.797], [4.919, 6.152, 22.324], [3.012, 1.176, 18.103], [3.17, 8.815, 23.418], [6.679, 7.568, 21.839], [3.172, 7.561, 21.835], [3.17, 10.286, 22.027], [4.913, 4.713, 23.855], [6.501, 9.152, 17.903], [4.92, 0.559, 16.318], [1.418, 7.519, 23.783], [4.931, 1.409, 19.99], [1.461, 5.066, 18.505], [8.172, 5.226, 18.392], [8.428, 7.524, 23.796], [6.668, 5.04, 22.042], [4.899, 9.04, 19.943], [8.416, 0.908, 22.319], [1.418, 6.147, 22.317], [4.874, 5.416, 18.468], [4.911, 2.27, 23.801], [8.32, 10.247, 15.843], [4.924, 7.52, 23.794], [8.418, 4.718, 23.852], [10.167, 5.034, 22.031], [4.861, 6.457, 20.204], [6.674, 8.817, 23.423], [10.164, 3.564, 23.423], [1.419, 9.961, 23.838], [6.248, 4.029, 18.906], [0.529, 3.3, 17.646], [2.473, 0.686, 13.516], [5.685, 5.538, 12.482], [2.674, 7.557, 16.009], [8.52, 1.177, 20.251], [1.47, 7.532, 13.749], [10.167, 9.242, 14.51], [6.019, 9.424, 14.884], [10.287, 3.568, 15.0], [2.173, 2.588, 15.476], [0.792, 5.077, 13.227], [8.244, 1.904, 12.451], [8.168, 2.451, 14.937], [4.229, 2.702, 16.325], [1.417, 9.822, 16.004], [3.065, 6.478, 18.234]]}, "structure_after_r2SCAN": {"cell_angstrom": [10.5, 10.5, 29.0], "elements": "Si O Si O O O O O O Si O O O O Si Si O Si O Si O O O O Si O Si Si O O Si O O Si Si Si O O O Si O Si O O O Si Si Si Si O O O O O O O O O O O Si Si O O Si O O Si O O O O O O O Hf Hf O O Hf O O O Hf O O Hf O Hf O O Hf O Hf O O Hf Hf O O Hf O O Hf O O O O Hf Hf Hf O O O O O Hf O Hf O O O O O O O O Hf Hf O O O Hf Hf Hf O O O O O O Hf Hf O O O Sr Pr Sr O O Sr Sr O O Sr O Sr Pr O O", "tags": "00010100001101010001111001111001111101100101001000011001000111011110001111212111112121212121211111221211212122221112212222211211122122121222122211111111111111111", "positions_angstrom": [[9.522, 5.212, 6.367], [1.116, 10.161, 7.577], [8.882, 2.516, 6.36], [3.616, 8.797, 13.958], [2.77, 6.05, 5.534], [8.881, 5.731, 12.514], [8.828, 3.955, 5.583], [6.67, 3.954, 8.933], [2.35, 8.626, 5.652], [1.227, 9.735, 5.988], [3.462, 6.666, 12.293], [7.12, 6.458, 10.698], [7.623, 1.512, 6.093], [4.17, 8.346, 9.915], [9.323, 7.994, 6.307], [3.351, 4.456, 9.111], [2.025, 3.406, 5.272], [4.542, 7.228, 8.818], [2.175, 1.933, 7.323], [2.706, 9.089, 10.07], [9.314, 1.26, 10.182], [1.141, 1.906, 9.597], [2.705, 2.423, 11.87], [5.944, 7.46, 7.999], [6.15, 8.318, 6.619], [2.562, 9.242, 11.68], [6.18, 5.452, 15.024], [10.326, 7.968, 9.377], [2.774, 10.528, 9.341], [8.635, 5.38, 7.734], [1.447, 2.0, 5.865], [7.243, 10.433, 10.755], [6.109, 2.287, 10.862], [6.84, 1.162, 11.792], [8.614, 5.903, 10.962], [1.631, 2.872, 10.821], [1.71, 0.561, 5.145], [4.23, 3.137, 9.354], [4.798, 5.476, 15.945], [3.375, 7.465, 6.103], [9.518, 6.581, 5.524], [9.739, 1.693, 11.711], [7.717, 8.217, 6.199], [4.314, 5.75, 9.494], [3.365, 7.484, 7.728], [2.111, 4.739, 6.248], [2.766, 8.024, 12.806], [8.258, 4.146, 8.71], [6.875, 0.624, 7.259], [3.033, 4.495, 7.544], [9.944, 7.774, 7.813], [0.168, 3.058, 11.6], [10.491, 0.604, 12.609], [5.924, 9.937, 6.711], [8.842, 2.826, 7.958], [9.481, 9.218, 9.946], [4.935, 7.755, 5.648], [0.576, 4.932, 6.747], [10.242, 9.147, 5.618], [1.424, 8.204, 9.584], [8.497, 10.454, 9.704], [5.764, 2.684, 9.34], [5.98, 1.523, 8.251], [9.895, 6.729, 10.3], [0.728, 3.801, 15.649], [8.815, 4.446, 10.176], [6.048, 0.717, 13.07], [1.67, 0.915, 8.475], [10.326, 1.927, 5.988], [8.086, 10.448, 8.104], [2.065, 4.32, 10.099], [7.461, 5.076, 15.971], [9.921, 1.21, 17.592], [5.856, 4.125, 14.089], [1.213, 5.085, 23.302], [1.15, 10.533, 17.422], [8.218, 6.53, 21.772], [3.102, 9.44, 17.456], [1.186, 6.772, 19.635], [9.917, 8.039, 19.051], [9.897, 9.109, 17.284], [1.172, 4.004, 19.505], [6.461, 2.694, 21.296], [10.059, 2.622, 19.069], [1.207, 2.641, 23.24], [6.393, 6.937, 17.659], [2.962, 3.937, 22.879], [9.904, 6.333, 17.762], [6.463, 3.944, 22.883], [1.146, 9.251, 19.109], [4.716, 10.335, 23.299], [2.774, 2.69, 19.208], [9.96, 7.937, 21.282], [2.934, 8.272, 19.202], [1.206, 1.43, 19.626], [8.204, 9.258, 19.167], [8.226, 10.486, 17.394], [4.666, 10.802, 17.722], [6.466, 10.664, 21.486], [8.219, 10.342, 23.297], [6.724, 2.673, 19.157], [2.966, 5.408, 21.487], [1.417, 5.313, 15.858], [6.416, 8.31, 19.172], [9.963, 10.663, 21.475], [3.306, 4.195, 17.936], [2.961, 2.687, 21.291], [6.227, 6.76, 14.092], [4.716, 1.278, 21.777], [9.966, 9.191, 22.865], [1.214, 1.275, 21.764], [9.955, 2.691, 21.285], [6.725, 1.619, 17.504], [8.476, 3.876, 18.793], [8.124, 6.752, 19.612], [8.214, 2.649, 23.248], [4.716, 6.526, 21.776], [2.792, 1.512, 17.586], [2.968, 9.189, 22.869], [6.476, 7.942, 21.29], [2.97, 7.935, 21.286], [2.968, 10.66, 21.478], [4.71, 5.087, 23.307], [6.282, 9.547, 17.419], [4.67, 0.894, 15.802], [1.216, 7.894, 23.235], [4.742, 1.776, 19.426], [1.263, 5.389, 18.025], [7.969, 5.576, 17.89], [8.226, 7.898, 23.247], [6.465, 5.414, 21.493], [4.681, 9.416, 19.436], [8.214, 1.282, 21.77], [1.215, 6.521, 21.768], [4.689, 5.761, 17.941], [4.709, 2.644, 23.253], [8.142, 10.494, 15.441], [4.721, 7.895, 23.245], [8.215, 5.092, 23.304], [9.965, 5.408, 21.483], [4.682, 6.837, 19.665], [6.471, 9.192, 22.875], [9.962, 3.938, 22.875], [1.217, 10.335, 23.29], [6.072, 4.442, 18.483], [0.357, 3.579, 17.249], [2.396, 0.701, 13.493], [5.541, 5.688, 12.09], [2.28, 7.815, 15.665], [8.314, 1.506, 19.682], [1.279, 7.691, 13.426], [9.89, 9.359, 14.139], [5.874, 9.471, 14.671], [9.994, 3.76, 14.66], [1.918, 2.834, 15.062], [0.595, 5.294, 12.917], [8.229, 1.942, 12.354], [7.895, 2.57, 14.751], [4.0, 3.083, 15.758], [1.214, 10.129, 15.529], [2.866, 6.784, 17.762]]}, "notes_on_the_results": {"known_limit": "Where our DFT code holds a lanthanide's 4f shell in the core, it uses pslibrary's PAW files with an added f projector. That projector was set by agreement with VASP, so a repeat in VASP isn't wholly independent. "}, "run_times": ["melt and quench of 2 cells with the learned potential PET-MAD, 64 runs (161 atoms): 2,069 to 5,123 s each on 4 vCPUs (AMD EPYC, Intel Xeon).", "r²SCAN relaxation in our DFT code, 127 runs (161 atoms): 134 to 1,292 s each on 16 vCPUs (AMD EPYC, Intel Xeon).", "HSE06 single point in our DFT code, 4 runs (161 atoms): 418 to 782 s each on 16 vCPUs (AMD EPYC, Intel Xeon)."]}